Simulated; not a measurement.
{"formula": "Al2CTe", "space_group": "I-42d", "property": "infrared spectrum", "method": {"name": "r²SCAN, from the harmonic vibrations at Γ and the Born charges", "program": "dft", "known_error": "In our tests of r²SCAN on 200 measured infrared and Raman lines of 41 crystals, half of the frequencies were within 1.6% and nine in ten within 7%, soft ones worst, but no intensity was compared with a measurement."}, "notes": ["By symmetry, the optical modes are A1 + 3B1, seen in Raman spectra alone; 3B2 + 6E, seen in both Raman and infrared spectra; and 2A2, seen in neither.", "Only a few kinds of bond are examined in naming a mode's motion, so it may also stretch others.", "The lines are at their harmonic, transverse frequencies. Stability away from Γ wasn't calculated. Intensities are areas, averaged over directions and for a mole of the formula as it's written. A relative one has the largest as 100, and is null where symmetry forbids the line. Brackets give the direction of the field that is absorbed. Only the main shares of the kinetic energy are given.", "The values leave out spin–orbit coupling.", "The remaining notes are on the crystal's structure and ground state.", "With spin–orbit coupling a gap in r²SCAN is usually too narrow, so it needn't be nearer the real one than the gap without."], "caution": "The crystal's structure or ground state is in some doubt; see the notes after the results.", "values": {"infrared_active_lines": 9, "strongest_line_cm-1": 662, "its_intensity_km_per_mol": 1756, "total_intensity_km_per_mol": 4325, "highest_polar_longitudinal_frequency_cm-1": 775, "lines": [{"frequency_cm-1": 120, "symmetry": "E (⊥ c)", "relative_intensity": 0, "raman_active": true, "kinetic_energy": "Te 83%, Al 17%"}, {"frequency_cm-1": 132, "symmetry": "B1", "relative_intensity": null, "raman_active": true, "kinetic_energy": "Te 96%"}, {"frequency_cm-1": 184, "symmetry": "B2 (∥ c)", "relative_intensity": 1, "raman_active": true, "kinetic_energy": "Al 53%, Te 33%"}, {"frequency_cm-1": 214, "symmetry": "E (⊥ c)", "relative_intensity": 7, "raman_active": true, "kinetic_energy": "Al 58%, Te 29%"}, {"frequency_cm-1": 225, "symmetry": "E (⊥ c)", "relative_intensity": 7, "raman_active": true, "kinetic_energy": "Al 80%, Te 20%"}, {"frequency_cm-1": 291, "symmetry": "E (⊥ c)", "relative_intensity": 21, "raman_active": true, "kinetic_energy": "Al 86%"}, {"frequency_cm-1": 300, "symmetry": "B1", "relative_intensity": null, "raman_active": true, "kinetic_energy": "Al 94%"}, {"frequency_cm-1": 316, "symmetry": "A1", "relative_intensity": null, "raman_active": true, "kinetic_energy": "Al 100%"}, {"frequency_cm-1": 323, "symmetry": "B2 (∥ c)", "relative_intensity": 8, "raman_active": true, "kinetic_energy": "Al 94%"}, {"frequency_cm-1": 344, "symmetry": "A2", "relative_intensity": null, "raman_active": false, "kinetic_energy": "Al 100%"}, {"frequency_cm-1": 469, "symmetry": "A2", "relative_intensity": null, "raman_active": false, "kinetic_energy": "Al 100%", "motion": "stretches Al–C"}, {"frequency_cm-1": 582, "symmetry": "E (⊥ c)", "relative_intensity": 44, "raman_active": true, "kinetic_energy": "C 94%", "motion": "stretches Al–C"}, {"frequency_cm-1": 652, "symmetry": "B1", "relative_intensity": null, "raman_active": true, "kinetic_energy": "C 98%", "motion": "stretches Al–C"}, {"frequency_cm-1": 662, "symmetry": "E (⊥ c)", "relative_intensity": 100, "raman_active": true, "kinetic_energy": "C 75%, Al 25%", "motion": "stretches Al–C"}, {"frequency_cm-1": 713, "symmetry": "B2 (∥ c)", "relative_intensity": 59, "raman_active": true, "kinetic_energy": "C 75%, Al 25%", "motion": "stretches Al–C"}]}, "structure": {"cell": {"a": 5.453, "c": 10.042}, "sites": [["Al", "8d", 0.1352, 0.25, 0.125], ["C", "4a", 0, 0, 0], ["Te", "4b", 0, 0, 0.5]], "relaxed_in": "r²SCAN", "starting_structure": "a calculated one from the Alexandria database"}, "ground_state": {"method": "r²SCAN", "program": "dft", "energy_above_hull_meV_per_atom": 103, "magnetic_order": "none"}, "notes_on_the_results": {"notes": ["The Born charges, as means over directions and each element's atoms, are 2.62 for Al, −3.33 for C and −1.91 for Te. A line's dipole needn't follow from the mean Born charges, since their principal values run from −2.23 to −1.28 for Te.", "The remaining notes are on the crystal's structure and ground state.", "Without spin–orbit coupling, a narrow gap in r²SCAN of a compound of Sb, Te, Hg or Tl can be too wide as well as too narrow."]}, "run_times": {"this_property": ["r²SCAN DFPT Γ-point phonons, permittivity and Born charges with their ground state (8 atoms, 147 k-points, 8×8×8 k-mesh for the density and further k-points of its own for the field's response): 32 s on 16 vCPUs (AMD EPYC)."]}}